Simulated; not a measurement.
{"formula": "V3Ru2Ga2", "space_group": "R-3m", "property": "magnetic ground state among collinear orders", "method": {"name": "r²SCAN", "program": "dft", "known_error": "On metals of V to Ni other than oxides and halides in our tests, it told rightly whether a magnet has a net moment or is an antiferromagnet in 82 of 96, made strong magnets' net moments 14% too large on average, and gave moments to 13 of 22 that have no magnetic order. Its competing phases and elements may have used any of our builds. Put on one zero, their energies agreed within 0.13 meV per atom in nine of ten, but about one magnetic run in fifty ended in another state."}, "notes": ["The moments are spins alone, and a site's is that within a sphere whose radius is about 0.4 of its atom's shortest bond.", "A label such as V1 counts that element's sites, in the structure's order.", "Plain r²SCAN's moments in the antiferromagnetic metals that we tested were about right where the measured ones are large, but 1 to 2 μB too high where those are about 2 μB or less. Plain r²SCAN also gives moments, small or large, to many metals that have no magnetic order."], "caution": "Some of these results are doubtful; see the notes after them.", "structure": {"cell": {"a": 4.246, "c": 18.22}, "sites": [["V", "3a", 0, 0, 0], ["V", "6c", 0, 0, 0.1514], ["Ru", "6c", 0, 0, 0.2854], ["Ga", "6c", 0, 0, 0.4277]], "relaxed_in": "r²SCAN", "starting_structure": "a calculated one from the Alexandria database"}, "values": {"magnetic_order": "antiferromagnetic", "kind_of_order_is_decided_in_this_method": true, "net_moment_μB_per_formula_unit": 0.0, "site_moments_μB": {"V1": [0.26, -0.26], "V2": [0.83, -0.83], "Ru": [0.17, -0.17]}, "list_of_orders": [{"order": "the ground state's order (spins opposed in all of the V2–V2 pairs at 2.50 Å and none at 5.53 Å)", "energy_meV_per_magnetic_atom": -13.9}, {"order": "spins opposed in all of the V2–V2 pairs at 2.50 Å and all at 5.53 Å (0.6 μB on V)", "energy_meV_per_magnetic_atom": -6.0}, {"order": "no moments", "energy_meV_per_magnetic_atom": 0}]}, "ground_state": {"method": "r²SCAN", "program": "dft", "energy_above_hull_meV_per_atom": 16}, "notes_on_the_results": {"notes": ["By their coarse meshes of k-points, the list's energies can be several meV off.", "Spins are opposed in all of the V2–V2 pairs at 2.51 Å. Only some starts reach its moments, and DFT often gives such a metal moments that the real one lacks, so this one's may not be real.", "This is the lowest state found from 11 collinear starts. The list's distances and energies, per magnetic atom, are from rougher runs with fewer k-points, on the structure relaxed from parallel spins. With the two compared states relaxed and with the full k-points, this state lies 11.9 meV per magnetic atom below the state without moments. The atoms that count as magnetic here are 2/3 of the V."]}}